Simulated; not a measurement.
{"formula": "C4H7InO5", "space_group": "Cmcm", "property": "Seebeck coefficient against doping and temperature", "of": {"carriers": "electrons"}, "method": {"name": "Boltzmann equation at a constant relaxation time, on HSE06's bands with spin–orbit coupling, as our own script fitted them to its levels and r²SCAN's", "program": "The DFT code and BoltzTraP2 26.3.1", "known_error": "In our only tests with gaps over 1 eV in r²SCAN, on three oxides and TiCoSb, whose gaps reach 2.2 eV, it fell short of all 14 measured coefficients, typically by a third."}, "notes": ["BoltzTraP2 interpolated the bands from 56 k-points that symmetry leaves distinct, and misses further points near the edges by about 2 meV.", "Each mass is that of one parabolic band with as many electrons and the same conductivity or Seebeck coefficient.", "The values without an axis are for grains of all orientations side by side.", "While one sign of carrier conducts, the coefficient depends on how the relaxation time changes with energy, and not on its length. The second set of values has scattering in proportion to the density of states, which in doped crystals missed measurements by more, nearly always falling short, and sometimes had the wrong sign.", "The highest power factor is sought among the dopings of 10¹⁷ to 10²¹ per cm³ that give the coefficient the carriers' own sign, and leave the Fermi level within 0.5 eV of the gap.", "Doping only moves the Fermi level in the static crystal's bands, which is crude at 10²¹ per cm³. Phonon drag and polarons are left out, and whether the crystal can be so doped or so heated isn't calculated.", "The remaining notes are on the crystal's structure and ground state.", "The gap in r²SCAN+rVV10 is typically 20 to 30% too narrow, by our tests."], "values": {"net_doping_per_cm3": [1e+18, 1e+19, 1e+20, 1e+21], "seebeck_coefficient_microvolt_per_K": {"300 K": [-465, -270, -104, -24], "600 K": [-556, -360, -175, -47], "900 K": [-612, -414, -223, -71]}, "seebeck_coefficient_with_scattering_by_density_of_states_microvolt_per_K": {"300 K": [-412, -221, -66, 12], "600 K": [-500, -304, -122, 7], "900 K": [-551, -353, -163, -7]}, "seebeck_coefficient_by_axis_microvolt_per_K": {"a": {"300 K": [-462, -267, -100, 7], "600 K": [-547, -350, -162, -7], "900 K": [-593, -395, -202, -35]}, "b": {"300 K": [-464, -270, -104, -26], "600 K": [-558, -361, -177, -45], "900 K": [-613, -415, -224, -64]}, "c": {"300 K": [-468, -273, -106, -36], "600 K": [-563, -366, -182, -66], "900 K": [-624, -426, -237, -92]}}, "conductivity_over_relaxation_time_1e18_per_ohm_m_s": {"300 K": [0.034, 0.34, 3.2, 22], "600 K": [0.031, 0.31, 3.0, 20], "900 K": [0.028, 0.27, 2.6, 17]}, "conductivity_over_relaxation_time_by_axis_1e18_per_ohm_m_s": {"a": {"300 K": [0.029, 0.29, 2.7, 12], "600 K": [0.026, 0.25, 2.4, 11], "900 K": [0.021, 0.21, 1.9, 9.3]}, "b": {"300 K": [0.038, 0.38, 3.6, 26], "600 K": [0.035, 0.35, 3.3, 23], "900 K": [0.031, 0.31, 3.0, 20]}, "c": {"300 K": [0.035, 0.35, 3.4, 27], "600 K": [0.033, 0.33, 3.2, 26], "900 K": [0.03, 0.3, 3.0, 23]}}, "fermi_level_above_the_conduction_band_bottom_eV": {"300 K": [-0.08, -0.01, 0.09, 0.36], "600 K": [-0.21, -0.08, 0.06, 0.34], "900 K": [-0.37, -0.19, 0.01, 0.31]}, "conductivity_mass_in_electron_masses": {"300 K": [0.83, 0.84, 0.88, 1.3], "600 K": [0.9, 0.91, 0.95, 1.4], "900 K": [1.0, 1.0, 1.1, 1.6]}, "seebeck_mass_in_electron_masses": {"300 K": [0.8, 0.8, 0.81, 0.8], "600 K": [0.82, 0.82, 0.83, 0.79], "900 K": [0.83, 0.84, 0.84, 0.82]}, "highest_power_factor_over_relaxation_time_1e10_W_per_m_K2_s": {"300 K": 3.6, "600 K": 9.3, "900 K": 15}, "doping_at_that_power_factor_per_cm3": {"300 K": 6e+19, "600 K": 2e+20, "900 K": 2e+20}, "seebeck_coefficient_at_that_power_factor_microvolt_per_K": {"300 K": -136, "600 K": -143, "900 K": -158}, "gap_of_these_bands_eV": 6.27}, "structure": {"cell": {"a": 14.525, "b": 6.527, "c": 7.29}, "sites": [["In", "4a", 0, 0, 0], ["H", "4c", 0, 0.3067, 0.25], ["H", "8g", 0.1811, 0.4272, 0.25], ["H", "16h", 0.2542, 0.4045, 0.6272], ["C", "8g", 0.1355, 0.7337, 0.25], ["C", "8g", 0.2122, 0.5799, 0.25], ["O", "4c", 0, 0.1596, 0.25], ["O", "16h", 0.1056, 0.2088, 0.5955]], "relaxed_in": "r²SCAN+rVV10", "starting_structure": "a measured one from the Crystallography Open Database"}, "ground_state": {"method": "r²SCAN+rVV10", "program": "dft", "energy_above_hull_meV_per_atom": 113, "magnetic_order": "none"}, "notes_on_the_results": {"notes": ["The bands are r²SCAN's, corrected by a fit to HSE06's own levels at 38 k-points. Near the edges the fit misses a point that is left out of it by about 5 meV, on average.", "The bands have a gap of 6.27 eV, against a gap of 5.16 eV in r²SCAN with spin–orbit coupling.", "Within 0.3 eV of their bottom, the conduction bands have minima at Γ (one valley)."]}, "run_times": {"this_property": ["r²SCAN single point (34 atoms, 36 k-points): 10 s on 4 vCPUs (AMD EPYC).", "r²SCAN single point (34 atoms, 120 k-points): 11 s on 16 vCPUs (AMD EPYC).", "r²SCAN single point with band energies (34 atoms, 36 k-points, bands at 48 k-points): 8 s on 16 vCPUs (AMD EPYC).", "r²SCAN single point with band energies (34 atoms, 36 k-points, bands at 8 k-points): 14 s on 4 vCPUs (AMD EPYC).", "r²SCAN+SOC single point with band energies, 3 runs (34 atoms, 36 k-points): from 18 s (bands at 8 k-points) to 35 s (bands at 64 k-points) on 16 vCPUs (AMD EPYC), summing to 76 s.", "Gaussian-process model of a hybrid's correction to the bands, 3 runs: 1 to 2 s each on 4 vCPUs (Intel Xeon), summing to 4 s.", "HSE06+SOC single point with band energies, 4 runs (34 atoms, 3×3×3 k-mesh, light settings): from 55 s (bands at 6 k-points) to 84 s (bands at 9 k-points) on 32 vCPUs (AMD EPYC), summing to 5.0 min.", "BoltzTraP2, band interpolation and Boltzmann transport (34 atoms, 16 bands, 56 irreducible k-points): 4 s on 4 vCPUs (Intel Xeon).", "BoltzTraP2, band interpolation and search for valleys (34 atoms, 16 bands, 56 irreducible k-points): 2 s on 4 vCPUs (Intel Xeon).", "Together these used 3.1 vCPU-hours."]}}